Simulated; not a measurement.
{"material": "amorphous Ge₀.₉Ta₀.₁O₂.₀₅ on GaN", "family": "amorphous insulators on GaN and silicon carbide", "design": {"channel": "GaN", "host": "Ge", "guest": "Ta", "share": 0.1, "nitrogen": 0}, "what": "one cell of amorphous Ge₀.₉Ta₀.₁O₂.₀₅", "formula": "Ta4Ge33O76", "method": "Quenched from the melt with the learned potential PET-MAD, which also gave the vibrations, and relaxed with its cell in r²SCAN (our DFT code). The gap with vibrations is from one snapshot, so its difference from the gap at rest is noisy. A gap is at Γ. It passes over one filled level for every 20 anions, and up to as many empty ones that are spread over fewer than ten atoms. The optical permittivity is from r²SCAN in VASP.", "check_against_measurements": {"summary": "Barriers for holes were compared with 18 photoemission values from three groups, mostly of simple oxides on GaN. A change of insulator within one group's values was 0.63 eV off, against 1.03 eV for predicting no change, but among the metal oxides alone it was hardly better than predicting no change. Barriers for electrons failed the same check (1.6 eV off, no better than no change), and oxynitrides, the interface's own dipole and the other properties are unchecked.", "properties": {"barrier for holes": {"bar": "missed, with an error in a change of 0.63 eV, where 0.5 was allowed and predicting no change gives 1.03", "least_change_taken_as_resolved": "0.65 eV"}}, "failed": {"barrier for electrons": "an error in a change of 1.63 eV, against a bar of 0.50 and 1.60 for predicting no change"}}, "known_limit": "Against 12 measured cases on GaN and SiC, ten of this method's conduction edges were within about 0.8 eV, as often high as low. MgO's was about 3 eV too low, and that of an oxide of Al and Ti 1.5 eV too high. So a change in the barrier for electrons between insulators was no better than predicting none.", "caveats": ["By our own rule, a cell is partly crystallised if its cations' strongest Bragg peak is over half a perfect crystal's. Glassy ones have 0.15 to 0.4 of it, and some lie between.", "The hybrid's gaps of these glasses can miss those of real films by about 2 eV either way. Silica's is 9.9 eV against a measured 8.9 (Afanas'ev and Stesmans, 2000), and MgO's barriers on GaN are 2.3 eV for holes and 0.1 for electrons, against a measured 1.2 and 2.8 (Supardan and colleagues, 2019)."], "quench_ps": 14.1, "partly_crystallised": false, "density_g_cm3": 3.901, "optical_permittivity_zz": 2.68, "gap_ev": {"r2scan": 3.817, "hse06": 4.988, "dielectric_dependent_pbe0": 7.037, "dielectric_dependent_pbe0_with_vibrations": 6.572}, "cations": {"Ge": {"anions_around": 4.061, "median_bond_angstrom": 1.749}, "Ta": {"anions_around": 5.5, "median_bond_angstrom": 1.942}}, "largest_force_left_ev_angstrom": 0.051, "structure_from_learned_potential": {"lattice_angstrom": [[12.235, 0.0, 0.0], [0.0, 12.235, 0.0], [0.0, 0.0, 12.235]], "sites_fractional": [["O", 0.7725, 0.9805, 0.8891], ["Ge", 0.0981, 0.2779, 0.8185], ["Ge", 0.9841, 0.8884, 0.0231], ["O", 0.4709, 0.8423, 0.4958], ["O", 0.8179, 0.4328, 0.0775], ["O", 0.1809, 0.6883, 0.9991], ["Ta", 0.598, 0.7607, 0.4245], ["O", 0.1307, 0.1301, 0.4494], ["O", 0.9628, 0.4798, 0.5335], ["Ge", 0.039, 0.2495, 0.058], ["O", 0.1642, 0.368, 0.5584], ["O", 0.2024, 0.9328, 0.55], ["Ta", 0.126, 0.2269, 0.3248], ["Ge", 0.9136, 0.4162, 0.4149], ["Ge", 0.1507, 0.6696, 0.6895], ["O", 0.9111, 0.7859, 0.9614], ["O", 0.2773, 0.9645, 0.0798], ["O", 0.5377, 0.0443, 0.8951], ["O", 0.3187, 0.0551, 0.8637], ["O", 0.6997, 0.6493, 0.3595], ["O", 0.9165, 0.7434, 0.3313], ["O", 0.9998, 0.5507, 0.0211], ["Ta", 0.1801, 0.0489, 0.9279], ["O", 0.8158, 0.2761, 0.6424], ["O", 0.7132, 0.2843, 0.2039], ["O", 0.9752, 0.8929, 0.509], ["O", 0.4816, 0.6868, 0.3479], ["O", 0.1381, 0.1411, 0.0382], ["Ge", 0.6987, 0.9641, 0.2889], ["Ge", 0.2405, 0.0667, 0.5154], ["O", 0.9258, 0.0148, 0.0446], ["O", 0.5916, 0.3601, 0.0259], ["O", 0.3319, 0.9125, 0.2902], ["Ta", 0.7352, 0.3056, 0.0455], ["Ge", 0.6203, 0.8239, 0.0859], ["O", 0.4995, 0.9005, 0.0695], ["O", 0.2588, 0.154, 0.6256], ["Ge", 0.0545, 0.4303, 0.6281], ["Ge", 0.04, 0.7639, 0.2596], ["O", 0.1001, 0.9192, 0.9401], ["Ge", 0.2266, 0.7349, 0.8731], ["Ge", 0.6556, 0.0211, 0.8186], ["O", 0.4625, 0.1826, 0.7178], ["O", 0.0068, 0.3323, 0.7231], ["O", 0.6024, 0.347, 0.5914], ["O", 0.4155, 0.2431, 0.9371], ["O", 0.828, 0.0139, 0.3521], ["Ge", 0.7213, 0.2932, 0.5362], ["O", 0.1087, 0.1326, 0.8229], ["O", 0.3715, 0.0559, 0.4517], ["Ge", 0.79, 0.2357, 0.7788], ["Ge", 0.7079, 0.8359, 0.6636], ["O", 0.6873, 0.1904, 0.4418], ["O", 0.6481, 0.7424, 0.5707], ["O", 0.5271, 0.3952, 0.7986], ["Ge", 0.8398, 0.0938, 0.962], ["Ge", 0.8446, 0.9218, 0.4619], ["O", 0.0366, 0.8542, 0.1502], ["Ge", 0.345, 0.4611, 0.1051], ["Ge", 0.1076, 0.8422, 0.4925], ["O", 0.6281, 0.0834, 0.2569], ["Ge", 0.3676, 0.8503, 0.0521], ["O", 0.3531, 0.7376, 0.1398], ["O", 0.7885, 0.7619, 0.7559], ["O", 0.9002, 0.2217, 0.0493], ["O", 0.3844, 0.3604, 0.608], ["O", 0.7189, 0.892, 0.1649], ["O", 0.8235, 0.6523, 0.1513], ["O", 0.7937, 0.6067, 0.926], ["O", 0.558, 0.8988, 0.3262], ["O", 0.2772, 0.6526, 0.7634], ["Ge", 0.6422, 0.2163, 0.3062], ["Ge", 0.4275, 0.9335, 0.3963], ["O", 0.8941, 0.1561, 0.8396], ["O", 0.7778, 0.386, 0.4437], ["O", 0.7304, 0.8511, 0.3953], ["O", 0.3301, 0.8246, 0.916], ["O", 0.269, 0.2808, 0.3381], ["Ge", 0.4992, 0.3174, 0.6821], ["O", 0.1121, 0.7697, 0.788], ["Ge", 0.2614, 0.297, 0.6365], ["Ge", 0.8253, 0.6347, 0.294], ["O", 0.7825, 0.9353, 0.5899], ["Ge", 0.4381, 0.1333, 0.8501], ["O", 0.1319, 0.7156, 0.5558], ["Ge", 0.4852, 0.3682, 0.932], ["O", 0.1294, 0.824, 0.3533], ["O", 0.2051, 0.4815, 0.104], ["O", 0.0762, 0.3326, 0.9475], ["O", 0.3986, 0.4747, 0.9732], ["Ge", 0.2839, 0.0248, 0.2131], ["O", 0.0051, 0.3093, 0.3864], ["O", 0.6805, 0.1451, 0.7501], ["Ge", 0.3896, 0.2537, 0.2581], ["O", 0.6673, 0.7971, 0.9548], ["O", 0.1644, 0.0917, 0.2472], ["O", 0.6122, 0.9151, 0.7316], ["O", 0.5828, 0.6974, 0.1429], ["O", 0.3916, 0.1176, 0.215], ["O", 0.5117, 0.2791, 0.3242], ["O", 0.7177, 0.1513, 0.0117], ["Ge", 0.7883, 0.7472, 0.8978], ["O", 0.0874, 0.5439, 0.7068], ["O", 0.4194, 0.532, 0.2033], ["Ge", 0.8595, 0.5623, 0.0446], ["O", 0.0973, 0.6419, 0.2152], ["O", 0.3642, 0.3249, 0.139], ["O", 0.0791, 0.2875, 0.1872], ["Ge", 0.4595, 0.6674, 0.2087], ["O", 0.7592, 0.3275, 0.8829], ["O", 0.9013, 0.5139, 0.312], ["Ge", 0.1191, 0.592, 0.0833], ["O", 0.229, 0.3184, 0.775]]}, "structure_after_r2scan": {"lattice_angstrom": [[12.166, 0.373, -0.061], [0.373, 12.558, 0.123], [-0.061, 0.123, 12.094]], "sites_fractional": [["O", 0.7743, 0.9847, 0.8897], ["Ge", 0.1038, 0.2809, 0.8215], ["Ge", 0.9842, 0.8913, 0.0228], ["O", 0.4647, 0.8382, 0.4965], ["O", 0.8137, 0.4369, 0.0704], ["O", 0.176, 0.6856, 0.0041], ["Ta", 0.6018, 0.7675, 0.4254], ["O", 0.122, 0.1342, 0.4572], ["O", 0.9553, 0.4824, 0.5378], ["Ge", 0.0377, 0.2506, 0.0603], ["O", 0.1586, 0.3577, 0.5561], ["O", 0.2034, 0.9306, 0.5477], ["Ta", 0.1225, 0.2306, 0.331], ["Ge", 0.9065, 0.4209, 0.4195], ["Ge", 0.1557, 0.6645, 0.6918], ["O", 0.9148, 0.7895, 0.9673], ["O", 0.2671, 0.9659, 0.0817], ["O", 0.5425, 0.0474, 0.902], ["O", 0.3201, 0.0595, 0.8773], ["O", 0.705, 0.6558, 0.3611], ["O", 0.9181, 0.745, 0.3285], ["O", 0.0033, 0.5422, 0.0295], ["Ta", 0.1774, 0.0468, 0.9315], ["O", 0.8224, 0.265, 0.6367], ["O", 0.7107, 0.2861, 0.1998], ["O", 0.9785, 0.8864, 0.5099], ["O", 0.4895, 0.6959, 0.3438], ["O", 0.1308, 0.1348, 0.043], ["Ge", 0.6967, 0.961, 0.2837], ["Ge", 0.2341, 0.0632, 0.5196], ["O", 0.9202, 0.0137, 0.0531], ["O", 0.5923, 0.3639, 0.0157], ["O", 0.3294, 0.917, 0.2886], ["Ta", 0.7392, 0.3104, 0.0399], ["Ge", 0.6156, 0.8223, 0.0804], ["O", 0.4891, 0.8976, 0.0655], ["O", 0.2552, 0.1443, 0.6316], ["Ge", 0.0558, 0.4319, 0.6288], ["Ge", 0.0434, 0.7639, 0.2602], ["O", 0.0935, 0.9246, 0.9334], ["Ge", 0.2196, 0.7336, 0.8776], ["Ge", 0.6561, 0.0297, 0.8166], ["O", 0.4568, 0.1761, 0.7224], ["O", 0.0075, 0.3435, 0.73], ["O", 0.6006, 0.3294, 0.5866], ["O", 0.4155, 0.2455, 0.9424], ["O", 0.8289, 0.0029, 0.3414], ["Ge", 0.7256, 0.2883, 0.5296], ["O", 0.1101, 0.1392, 0.8252], ["O", 0.3638, 0.0545, 0.4515], ["Ge", 0.7911, 0.2341, 0.7755], ["Ge", 0.7112, 0.8466, 0.6625], ["O", 0.7074, 0.1896, 0.4317], ["O", 0.6537, 0.7537, 0.5743], ["O", 0.5142, 0.3867, 0.7885], ["Ge", 0.8377, 0.0926, 0.9612], ["Ge", 0.8474, 0.917, 0.4572], ["O", 0.0441, 0.8532, 0.1491], ["Ge", 0.3542, 0.4638, 0.1099], ["Ge", 0.1147, 0.8396, 0.4928], ["O", 0.634, 0.0842, 0.2455], ["Ge", 0.3585, 0.85, 0.0545], ["O", 0.3501, 0.7392, 0.1424], ["O", 0.7979, 0.774, 0.7559], ["O", 0.9008, 0.2248, 0.0491], ["O", 0.3811, 0.3403, 0.595], ["O", 0.7106, 0.8848, 0.1631], ["O", 0.8226, 0.6527, 0.1484], ["O", 0.8035, 0.616, 0.9224], ["O", 0.5568, 0.9093, 0.3336], ["O", 0.2805, 0.6516, 0.7728], ["Ge", 0.6469, 0.2109, 0.2988], ["Ge", 0.4215, 0.9334, 0.3987], ["O", 0.8948, 0.1494, 0.8394], ["O", 0.7714, 0.3919, 0.4464], ["O", 0.7324, 0.8505, 0.3941], ["O", 0.313, 0.8277, 0.9188], ["O", 0.2671, 0.2737, 0.3418], ["Ge", 0.4974, 0.3024, 0.6771], ["O", 0.1026, 0.7605, 0.7877], ["Ge", 0.261, 0.2839, 0.6341], ["Ge", 0.8295, 0.641, 0.293], ["O", 0.7834, 0.9386, 0.5842], ["Ge", 0.435, 0.1349, 0.8597], ["O", 0.1465, 0.7154, 0.5569], ["Ge", 0.4797, 0.3662, 0.9264], ["O", 0.1341, 0.819, 0.3526], ["O", 0.2128, 0.4835, 0.1167], ["O", 0.0823, 0.3313, 0.9523], ["O", 0.3933, 0.4731, 0.9712], ["Ge", 0.2776, 0.0302, 0.2125], ["O", 0.9979, 0.3131, 0.3894], ["O", 0.6772, 0.1542, 0.7517], ["Ge", 0.3881, 0.2465, 0.2606], ["O", 0.6685, 0.8047, 0.9491], ["O", 0.1576, 0.0951, 0.2563], ["O", 0.6147, 0.9316, 0.726], ["O", 0.5827, 0.6962, 0.1315], ["O", 0.3821, 0.119, 0.2051], ["O", 0.5106, 0.2593, 0.3312], ["O", 0.7185, 0.1608, 0.0083], ["Ge", 0.7949, 0.7542, 0.8988], ["O", 0.1023, 0.5399, 0.6997], ["O", 0.4324, 0.5357, 0.2003], ["Ge", 0.861, 0.5611, 0.0451], ["O", 0.0953, 0.6398, 0.2199], ["O", 0.3783, 0.3308, 0.1468], ["O", 0.0778, 0.2903, 0.1887], ["Ge", 0.4649, 0.6679, 0.2066], ["O", 0.7631, 0.3295, 0.8749], ["O", 0.9009, 0.5169, 0.314], ["Ge", 0.1196, 0.5898, 0.0885], ["O", 0.2343, 0.312, 0.7742]]}, "run_times": ["r²SCAN and HSE06 on the channel's crystal in our DFT code (4 atoms): 11 s on 16 vCPUs (Intel Xeon).", "melt, quench and vibrations of the glass with PET-MAD, 6 runs (113 atoms): 2,566 to 3,112 s each on 4 vCPUs (AMD EPYC).", "r²SCAN relaxation of the glass in our DFT code, 6 runs (113 atoms): 136 to 574 s each on 16 vCPUs (AMD EPYC, Intel Xeon).", "levels of the glass in our DFT code, once with HSE06 and twice with dielectric-dependent PBE0, 6 runs (113 atoms): 417 to 1,131 s each on 16 vCPUs (AMD EPYC, Intel Xeon).", "melt and quench of the insulator on the channel with PET-MAD, 10 runs (296 atoms): 985 to 4,367 s each on 16 vCPUs (AMD EPYC, Intel Xeon).", "r²SCAN relaxation of the stack in our DFT code, 10 runs (386 atoms): 603 to 1,067 s each on 16 vCPUs (Intel Xeon)."]}